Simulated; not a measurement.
{"formula": "BiTa7O19", "space_group": "P-6c2", "property": "point defect", "of": {"defect": "interstitial Ta"}, "method": {"name": "r²SCAN supercell at one k-point, searched from several starting structures in PBEsol, corrected for its size, and set against HSE06's band edges", "program": "VASP 6.6.1, with our DFT code for the band edges and the permittivity, and pydefect 0.10.1 for the correction"}, "notes": ["Charges from +5 to +1 were calculated, in a supercell of 162 atoms whose images lie 10.8 Å apart. There, at one mean-value k-point, away from Γ, VASP relaxed 15 defect structures with PBEsol, and then, with r²SCAN, the best at each charge that the defect held. A relaxation stops, often at its first step in the second functional, once it is predicted to gain under 4 meV more in the first or 8 meV in the second, and that gain is counted. One that runs out of steps may have up to 50 meV left. The size correction (after Kumagai and Oba) uses a static permittivity of 40 to 75 by axis.", "The remaining notes are on the crystal's structure and ground state.", "With spin–orbit coupling a gap in r²SCAN is usually too narrow, so it needn't be nearer the real one than the gap without."], "caution": "Some of these results are doubtful; see the notes after them.", "values": {"host_band_gap_eV": 4.42, "stable_charges": [5, 4, 3, 1], "further_charges_may_be_stable": true, "transition_levels": [{"charges": "+5/+4", "above_valence_band_eV": 3.5, "below_conduction_band_eV": 0.91, "kind": "electron localised at the defect"}, {"charges": "+4/+3", "above_valence_band_eV": 3.65, "below_conduction_band_eV": 0.77}, {"charges": "+3/+1", "above_valence_band_eV": 3.78, "below_conduction_band_eV": 0.64}], "formation_energy_with_fermi_level_at_valence_band_top_eV": {"+5": -11.05, "+4": -7.55, "+3": -3.9, "+2": -0.06, "+1": 3.66}, "formation_energy_with_fermi_level_in_mid_gap_eV": -0.02, "growth_for_these_energies": {"favours_the_defect": "most", "chemical_potentials_from_elements_at_0_K_eV": {"Ta": -4.14}, "in_equilibrium_with": ["elemental Bi", "solid Ta₂O₅ (structure by analogy)"]}, "opposite_growth": {"chemical_potentials_from_elements_at_0_K_eV": {"Ta": -8.11}, "in_equilibrium_with": ["O₂ gas at 1000 K and 1 bar", "solid BiTaO₄ from the Materials Project"], "adds_to_formation_energy_eV": 3.97}, "unpaired_electrons": {"+5": 0, "+4": 1, "+3": 0, "+1": 0}, "capture_of_a_carrier": {"charge_before": 4, "captures": "hole", "zero_phonon_line_eV": 3.5, "relaxation_energy_eV": 1.04, "mean_phonon_energy_meV": 72, "huang_rhys_factor": 14.4, "classical_barrier_to_nonradiative_capture_eV": 1.46, "emission_peak_if_radiative_eV": 2.46, "emission_width_at_300_K_eV": 0.69}}, "structure": {"cell": {"a": 6.226, "c": 20.055}, "sites": [["Bi", "2a", 0, 0, 0], ["Ta", "2c", "1/3", "2/3", 0], ["Ta", "12l", 0.0266, 0.3341, 0.1564], ["O", "4g", 0, 0, 0.134], ["O", "4h", "1/3", "2/3", 0.1669], ["O", "6k", 0.0437, 0.2922, 0.25], ["O", "12l", 0.0991, 0.3832, 0.0571], ["O", "12l", 0.4209, 0.0875, 0.6537]], "relaxed_in": "r²SCAN", "starting_structure": "a measured one from the Crystallography Open Database"}, "ground_state": {"method": "r²SCAN", "program": "our DFT code", "energy_above_hull_meV_per_atom": 0, "magnetic_order": "none"}, "notes_on_the_results": {"notes": ["Aligned by the mean electrostatic potential, HSE06's valence-band top lies 0.55 eV below r²SCAN's, and its conduction-band bottom 0.30 eV above r²SCAN's, whose gap is 3.57 eV with the supercell's settings. These values leave out spin–orbit coupling, which narrows the ground state's gap by 0.31 eV. Unless it is said below, a deep level stays put while those edges move, so its depth changes by that edge's shift.", "At the level (+5/+4) the electron is localised on a single Ta (one with 6 O neighbours). Its energy is taken from the orbital that it fills, in the distorted cell with that orbital empty, since r²SCAN would spread it out, and moves with the conduction-band bottom from r²SCAN to HSE06. The level (+3/+1) takes more than one electron at once, but there the charge +2 lies 0.06 eV higher, so near that a negative U isn't shown. It isn't known whether the defect can turn negative.", "At a charge of +3, it has 6 O at 2.02 to 2.20 Å. At a charge of +1, it has 6 O at 2.13 to 2.21 Å. At a charge of +5, it has 6 O at 1.93 to 2.13 Å. At a charge of +4 the defect has the localised electron. 48% of its orbital is on one Ta, with 17% on another Ta nearby. The first Ta's 6 bonds to O, of 1.93 to 2.13 Å, change by between −0.04 and +0.09 Å.", "From its element at 0 K, whatever else that would form, it costs 4.14 eV less.", "At a charge of +4 the defect can capture a hole from the valence-band top, which frees 3.50 eV. The atoms then move, by 3.0 amu^½ Å in mass-weighted distance, and give 1.04 eV to phonons, so the emission peaks at 2.46 eV. Of that relaxation, 0.30 eV is the correction for the cell's size, mostly for the ions' polarisation beyond it. The motion and its forces are only those within the cell. By the forces that set off that motion, the phonons' mean energy is 72 meV, and so the Huang–Rhys factor is 14. That makes the band 0.65 eV wide at half its height in the cold, and 0.69 eV at 300 K. The two states' parabolas cross 1.5 eV up, which is the classical barrier to capture without light. Any error in HSE06's gap passes into these energies. Stiff modes rule the phonons' mean energy, so the Huang–Rhys factor is a lower bound. This isn't the light of a transition within Ta's own d or f shells, which wasn't calculated. The hole is taken from its band's edge, though by this method it first traps itself in this crystal, by 0.62 eV, which would lower the zero-phonon line by as much. In our tests in GaN, this method's emission peaks were 0.15 to 0.9 eV too low.", "Where Ta has a partly filled d or f shell, its levels are less sure, since r²SCAN misplaces such a shell. At a charge of +5 the correction for the cell's size is 1.1 eV. It takes the charge as a point, and hasn't been tested here at so high a charge, so what rests on that state is less sure than usual.", "These further numbers aren't settled. With a calculated band mass of 2.7 free-electron masses, a hydrogen-like model would bind the electron at a charge of 0 by roughly 0.015 eV.", "By this method an electron also traps itself in the perfect crystal, by perhaps 0.20 eV, so no more than the rest of its depth binds it to the defect. No charge more negative than +1 was calculated. The defect may rearrange again to take more carriers, so which of those are stable isn't known.", "These numbers aren't settled, and are only for information. With the Fermi level at the valence-band top, the formation energy came out at 8.06 eV or less at a charge of 0. A bound isn't a run's energy, but that of the next charge with a weakly bound carrier added.", "O₂ is taken as no richer than at 1000 K and 1 bar, and all else is at 0 K. With the Fermi level less than 2.21 eV above the valence-band top its energy is below zero, so it would form until it had pushed the Fermi level back.", "The charge +4 is stable by only 0.07 eV, which is within this method's error, so it may not be stable at all. Each charge's spin was chosen at a k-point that splits degenerate levels, and in PBEsol unless another came close there, so a higher one may be the true one. Only its likeliest places were calculated, so a lower one may have been missed. Only the nearest neighbours are listed, so longer bonds may be left out. In such a compound of Bi and Ta, HSE06's gap may be too wide as well as too narrow, and the levels' depths err with it. The edges' error also passes into the formation energies of charged states, and of those with a shallow or localised carrier.", "The remaining notes are on the crystal's structure and ground state.", "The ground state's band edges weren't searched for again with spin–orbit coupling, so its gap with that may be too wide.", "Without spin–orbit coupling, a wide gap in r²SCAN of an oxide of Bi is typically within about 10% of the measured edge of absorption."], "on_the_method": {"known_error": "This sort of defect wasn't checked systematically, but donors' levels deeper than 0.1 eV were 0.4 eV from measured ones on average, and anion vacancies' 0.6 eV; formation energies were 0.5 eV off for Schottky and Frenkel pairs, nearly all in halides, and a like calculation of neutral oxygen vacancies was 0.8 eV off."}}, "run_times": {"this_property": ["Our DFT code, r²SCAN single point (54 atoms, 32 k-points): 49 s on 4 vCPUs (AMD EPYC).", "Our DFT code, HSE06 single point with band energies (54 atoms, 9 k-points, bands at 1 k-point): 3.2 min on 16 vCPUs (AMD EPYC).", "Our DFT code, r²SCAN single point with band energies (54 atoms, 50 k-points, bands at 4 k-points): 45 s on 4 vCPUs (Intel Xeon 6975P-C).", "Our DFT code, r²SCAN DFPT Γ-point phonons, permittivity and Born charges with their ground state (54 atoms, 32 k-points, further k-points of its own for the field's response): 8.1 min on 16 vCPUs (AMD EPYC).", "pydefect, finite-size charge corrections, 28 runs: 2 to 8 s each on 4 vCPUs (Intel Xeon), summing to 97 s.", "Its runs, timed or not, include those on the perfect crystal, and any on an element, but not those behind its hull of competing phases."]}}